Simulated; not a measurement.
{"formula": "Yb7Co4InGe12", "space_group": "P4/m", "property": "Bader charges", "method": {"name": "r²SCAN, with Bader's analysis of the density", "program": "our DFT code", "known_error": "In our tests on over 100 crystals, our DFT code's and VASP's mean charges of an element differed by 0.01 e in the median, and by about 0.3 e at most, in perchlorates, where our DFT code's match a calculation with all the electrons."}, "notes": ["Sites are numbered by element in the order of the structure's list, and are given only where an element's atoms differ by 0.05 e or more.", "A Bader charge is not an oxidation state: in a salt it's usually smaller, and in an alloy it also counts how the atoms share the space.", "Our own script averages the atoms' charges, and gives any maximum of the density on a bond between two like atoms of a non-metal or metalloid to those atoms.", "Electrons between the atoms, as in an electride, count as an atom's unless the density has a maximum there.", "The values leave out spin–orbit coupling.", "The remaining notes are on the crystal's structure and ground state.", "r²SCAN binds trivalent Yb too weakly, by about 0.6 eV for each Yb atom beyond its usual error, and divalent YbCl₂ by 0.4, in our tests against measurement. It also puts Yb's filled 4f levels too high, which narrows the gap of a compound of divalent Yb or closes it."], "caution": "The crystal's structure or ground state is in some doubt; see the notes after the results.", "values": {"mean_charges_e": {"Yb": 1.39, "Co": -0.45, "In": -0.52, "Ge": -0.61}, "charges_of_unlike_sites_e": {"Yb1": 1.41, "Yb2": 1.44, "Yb3": 1.35, "Ge1": -0.44, "Ge2": -1.07, "Ge3": -0.34}, "mean_basin_volumes_Å3": {"Yb": 15.7, "Co": 14.1, "In": 26.9, "Ge": 20.8}}, "structure": {"cell": {"a": 10.275, "c": 4.199}, "sites": [["Yb", "1a", 0, 0, 0], ["Yb", "2f", 0, 0.5, 0.5], ["Yb", "4k", 0.3244, 0.3275, 0.5], ["Co", "4j", 0.1154, 0.7226, 0], ["In", "1c", 0.5, 0.5, 0], ["Ge", "4j", 0.1142, 0.2856, 0], ["Ge", "4j", 0.211, 0.5148, 0], ["Ge", "4k", 0.0664, 0.805, 0.5]], "relaxed_in": "r²SCAN", "starting_structure": "a measured one from the Crystallography Open Database"}, "ground_state": {"method": "r²SCAN", "program": "our DFT code", "energy_above_hull_meV_per_atom": 0, "magnetic_order": "none"}, "notes_on_the_results": {"notes": ["The remaining notes are on the crystal's structure and ground state.", "Spin–orbit coupling takes the ground state's density of states at the Fermi level from 0.80 to 1.61 per eV per atom. So large a change may come from a sharp peak, and is then unreliable."]}, "run_times": {"this_property": ["Our DFT code, r²SCAN single point with Bader charges (24 atoms, 192 k-points): 76 s on 16 vCPUs (AMD EPYC)."]}}